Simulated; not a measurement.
{"formula": "KPb2Br5", "space_group": "I4/mcm", "property": "spin–orbit splittings at the band edges", "method": {"name": "r²SCAN with spin–orbit coupling", "program": "dft", "known_error": "In our tests on 11 semiconductors with no atom heavier than tellurium, r²SCAN's split-off energies were typically 5% under the measured ones (in Carrier and Wei, arXiv:cond-mat/0403409), while its gaps are usually too narrow, and its spin splittings have had only one test against measurement (Sakano et al., arXiv:1205.3005)."}, "notes": ["The bands, and so the gap, were made self-consistent with spin–orbit coupling, with no atom moved.", "The crystal has an inversion, which with time reversal keeps every level twofold, so no band's spins are split.", "Coordinates of k are in the reciprocal axes of the conventional cell.", "The remaining notes are on the crystal's structure and ground state.", "Without spin–orbit coupling, the gap in r²SCAN+rVV10 of a halide of Tl or Pb is typically about 10% too narrow.", "With spin–orbit coupling a gap in r²SCAN+rVV10 is usually too narrow, so it needn't be nearer the real one than the gap without."], "structure": {"cell": {"a": 8.353, "c": 14.127}, "sites": [["K", "4a", 0, 0, 0.25], ["Pb", "8h", 0.1622, 0.6622, 0], ["Br", "4c", 0, 0, 0], ["Br", "16l", 0.156, 0.656, 0.3596]], "relaxed_in": "r²SCAN+rVV10", "starting_structure": "a calculated one from the Materials Cloud three-dimensional crystals database, as copied in the data set Massive Atomic Diversity"}, "values": {"r²SCAN_gap_without_the_coupling_eV": 3.34, "r²SCAN_gap_with_the_coupling_eV": 2.73, "valence_top_at": "near k = (0.56, 0, 0.02)", "conduction_bottom_at": "zone-boundary point k = (0, 0, 1)", "valence_spin_splitting_meV": 0, "valence_spin_splitting_coefficient_α_eV_Å": 0, "conduction_spin_splitting_meV": 0, "conduction_spin_splitting_coefficient_α_eV_Å": 0}, "measured": ["Measured on KPb2Br5 (monoclinic, P21/c): band gap 4.12 eV.", "Measured on KPb2Br5 (monoclinic, P21/c): optical gap 3.46 eV (optical absorption edge)."], "ground_state": {"method": "r²SCAN+rVV10", "program": "dft", "energy_above_hull_meV_per_atom": 0, "magnetic_order": "none"}, "notes_on_the_results": {"notes": ["Without the coupling, neither edge is a threefold level that lies clear of the other bands, so no split-off energy is given."]}, "run_times": {"this_property": ["r²SCAN single point, 2 runs (16 atoms): 9 s (3×3×3 k-mesh) and 13 s (75 k-points) on 4 vCPUs (AMD EPYC).", "r²SCAN single point with band energies, 3 runs (16 atoms, 3×3×3 k-mesh): from 7 s (bands at 26 k-points) to 11 s (bands at 38 k-points) on 16 vCPUs (AMD EPYC), summing to 26 s.", "r²SCAN+SOC single point with band energies (16 atoms, 3×3×3 k-mesh, with a search for the band edges over many further k-points): 11 s on 16 vCPUs (AMD EPYC).", "Together these used 11 vCPU-minutes."]}}